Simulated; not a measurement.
{"formula": "Sr", "space_group": "Fm-3m", "property": "electron–phonon coupling and superconductivity", "method": {"name": "An attempt at harmonic phonons and their coupling to the electrons by linear response in r²SCAN, without spin–orbit coupling, and then at the isotropic Eliashberg equations, with an assumed μ* of 0.13, the conventional value (arXiv:cond-mat/9604124), which we take at the phonons' root mean square energy", "program": "dft", "known_error": "In our tests on 39 superconductors it gave 0.3 to 5.5 times the measured transition temperature, and typically 1.3 times, on 20 its λ was typically 1.5 times the value inferred from experiment, and a few metals that hardly superconduct, or don't, got transitions of up to 12 K."}, "caution": "Some of these results are doubtful; see the notes after them.", "structure": {"cell": {"a": 6.116}, "sites": [["Sr", "4a", 0, 0, 0]], "relaxed_in": "r²SCAN", "starting_structure": "a measured one from the Crystallography Open Database"}, "values": {"electron_phonon_coupling_lambda": null, "superconducting_temperature_K": null}, "measured": ["The measured resistivity is 13.2 μΩ cm, at 293 K (quoted by Wikipedia).", "The measured Sommerfeld coefficient is 3.6 mJ/K² per mole of formula units, from the heat capacity (quoted by Wikipedia).", "A measured resistivity includes scattering by defects, and in a magnet by spins.", "A measured coefficient includes the enhancement of the electrons' mass by phonons and by spin fluctuations."], "ground_state": {"method": "r²SCAN", "program": "dft", "energy_above_hull_meV_per_atom": 0, "magnetic_order": "ferromagnetic", "kind_of_order_is_decided_in_this_method": false}, "notes_on_the_results": {"notes": ["No value is given. The ground state has moments, which a run in PBEsol didn't keep, and this calculation is of the crystal without them.", "The run for the linear response has 3.0 times as many states at the Fermi level as the ground state's, so its coupling could be that of another state. Relaxed again, its volume is 0.8% smaller. The run's numbers follow all the same. They may be far off.", "The DFT code relaxed the crystal again in r²SCAN, where its volume is 0.8% smaller. Linear response gave its harmonic phonons and their coupling to the electrons, on a mesh that stands for a supercell 17 Å wide. The electrons' smearing of 0.4 eV, with which the phonons were calculated, can hide a weak charge-density wave. For the sums over the Fermi surface, the phonons and their coupling were interpolated onto a much denser mesh.", "Coupling: λ = 0.19, with 2.07 states per eV per atom at r²SCAN's Fermi level. The density of states is averaged over much less than 0.1 eV, and a mean over that range differs from it. The phonons that couple have a logarithmic mean of 6.6 meV and a root mean square of 8.5 meV, so λ⟨ω²⟩ = 13 meV². That product goes inversely as the mass of the atoms that move, so it weighs light atoms most, and compares the strength of scattering only between crystals of like masses. The highest phonon is 13.1 meV.", "Phonons under 8.2 meV give half of λ. By wavevector, the 21% of the zone that couples most strongly gives half.", "Transition: the isotropic Eliashberg equations give none down to 0.1 K with an assumed repulsion of μ* = 0.13, or even 0.10.", "The coupling makes the electrons 1 + λ = 1.19 times as heavy, and with that their heat capacity over the temperature is γ = 5.80 mJ/(mol K²) per formula unit. The bands alone give a plasma energy of E = 3.4 eV and a Fermi speed of v = 0.35 × 10⁶ m/s, in the mean over directions. With no isotropic transition, no gap, penetration depth or coherence length is given.", "With an eighth of the points on the mesh for the Fermi surface, λ comes out 4% higher. The full mesh's density of states is within 3% of the converged one. The phonons' own mesh wasn't refined.", "The Fermi level lies on a narrow peak, where the density of states is 70% above its mean over about 0.2 eV either way. The smeared phonons don't feel that peak, and scattering would wash it out, so λ may be too high.", "The remaining notes are on the crystal's structure and ground state.", "The magnetic order is undecided, since no order with opposed spins was tried. DFT often gives a metal weak moments that the real one lacks, so this one's may not be real."]}, "run_times": {"this_property": ["r²SCAN single point (1 atom, 6×6×6 k-mesh): 4 s on 4 vCPUs (AMD EPYC).", "r²SCAN relaxation, 2 runs (1 atom): 6 s (12×12×12 k-mesh, 4 steps) and 6 s (16×16×16 k-mesh, 2 steps) on 4 vCPUs (AMD EPYC).", "r²SCAN DFPT electron–phonon coupling with its ground state, Boltzmann resistivity and Eliashberg equations (1 atom, 12×12×12 k-mesh, 4×4×4 q-mesh, 28×28×28 fine k- and q-mesh): 43 s on 16 vCPUs (AMD EPYC).", "Together these used 13 vCPU-minutes."]}}